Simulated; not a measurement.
{"formula": "Eu2O2(SO4)", "space_group": "C2/c", "property": "relaxed structure and ground state", "method": {"name": "vdW-DF-cx", "program": "VASP 6.6.1", "in_general": "The crystal is relaxed with density functional theory in VASP, a plane-wave PAW code, using vdW-DF-cx, a nonlocal van der Waals functional, with spin. DFT starts from a learned potential's guess (PET-MAD or PET-OMat) where that lies near the starting structure, and from the starting structure too where the guess goes far. A few collinear magnetic orders are tried wherever a moment survives, and the relaxation keeps the starting symmetry unless such an order lowers it. All this is at 0 K, for perfectly ordered crystals, without zero-point energy, spin–orbit coupling or a Hubbard U. VASP gives the energies, forces and stresses, and our own optimiser moves the atoms and the cell, with the stress corrected for the finite cutoff.", "caveats": ["The ground state's runs didn't search the filling of the open d or f shell, so a state of lower energy, perhaps with a gap, may have been missed."]}, "caution": "Some of these results are doubtful; see the notes after them.", "structure": {"cell": {"a": 13.599, "b": 4.211, "c": 8.16, "beta": 107.83}, "sites": [["Eu", "8f", 0.1699, 0.0098, 0.0844], ["S", "4e", 0, 0.4454, 0.25], ["O", "8f", 0.001, 0.2359, 0.3989], ["O", "8f", 0.0948, 0.3565, 0.7968], ["O", "8f", 0.2448, 0.4808, 0.6224]], "relaxed_in": "vdW-DF-cx", "starting_structure": "a measured one from the Crystallography Open Database", "before_relaxation": {"space_group": "C2/c", "cell": {"a": 13.67, "b": 4.193, "c": 8.139, "beta": 107.46}, "sites": [["Eu", "8f", 0.1698, 0.0046, 0.0847], ["S", "4e", 0, 0.4598, 0.25], ["O", "8f", 0.0003, 0.2309, 0.3951], ["O", "8f", 0.0925, 0.3553, 0.7958], ["O", "8f", 0.2461, 0.4889, 0.6237]]}}, "values": {"volume_Å3_per_atom": 12.36, "density_g_per_cm3": 6.45, "formation_energy_eV_per_atom": -2.491, "band_gap_eV": 0.0, "magnetic_order": "ferromagnetic", "net_spin_moment_μB_per_formula_unit": 12.0, "largest_atomic_spin_moment_μB": 6.03}, "measured": ["Measured at an unlisted temperature: a = 13.670 Å, b = 4.193 Å, c = 8.139 Å and β = 107.46° (Zeitschrift für anorganische und allgemeine Chemie 628, 2171, 2002; COD 1531329). The relaxed volume is the same. In the measured cell, the relaxed fractional coordinates put every atom within 0.06 Å of its measured place."], "notes_on_the_results": {"notes": ["Relaxed Eu₂O₂(SO₄): space group C2/c, 18 atoms in the primitive cell, 12.36 Å³ per atom, 6.45 g/cm³", "Neighbours: Eu has 8 O at 2.28 to 2.74 Å [1 more O at 3.10 Å]. S has 4 O (2 at 1.48 and 2 at 1.50 Å). O1 has 1 S at 1.50 Å and 2 Eu at 2.55 Å. O2 has 1 S at 1.48 Å and 2 Eu at 2.69 and 2.74 Å. O3 has 4 Eu at 2.28 to 2.35 Å. The shortest Eu–Eu distance is 3.55 Å.", "Formation energy: −2.491 eV per atom, from bcc Eu (space group Im-3m, antiferromagnetic in vdW-DF-cx), orthorhombic S₈ (space group Fddd) and O₂ molecules.", "A moment of about 6 μB marks Eu as trivalent, or nearly so. The real trivalent ion has no moment in its ground state, since its orbital moment, which is left out here, cancels its spin. Functionals also tend to put its one empty majority-spin 4f level too low, which can make a gap far too narrow.", "Magnetism: undecided, since the lowest states are too close to rank with confidence. One has opposed spins and no net moment, and the results here are for another, which is ferromagnetic, with a net moment of 12.00 μB per formula unit (μ₀M = 1.258 T). The moments within atomic spheres, whose radii are about 0.4 of each atom's shortest bond and so grow with it, are Eu 6.03, O3 −0.25 μB.", "This is the lowest state found from 12 collinear starts. On the structure relaxed from parallel spins, rougher runs with fewer k-points give the states these energies in meV per Eu, by the share of Eu–Eu pairs that are opposed: parallel, 0; none at 3.55 Å, none at 3.59 Å and all at 4.40 Å, +1.9; half at 3.55 Å, half at 3.59 Å and half at 4.40 Å, +79; all at 3.55 Å, none at 3.59 Å and all at 4.40 Å, +95. With the full k-points, and relaxed only where that promised a gain, the best other state lies 1.4 meV per Eu higher. The list leaves out further states, from +95 up.", "Band gap (vdW-DF-cx): none, as the valence and conduction bands overlap, by at least 0.12 eV. The density of states at the Fermi level, averaged over about 0.1 eV, is 1.01 per eV per atom. Its spin polarisation is 100%, in favour of the majority spin. It is a half-metal: the minority spin has a gap of 5.10 eV, with the Fermi level 1.17 eV above the gap's lower edge. But vdW-DF-cx puts europium's filled 4f states too high, which often closes a gap, and makes what is said of the two spins unreliable. The electrons here nearly fill whole bands, so the real crystal may well be a semiconductor."], "on_the_method": {"caveats": ["A moment of about 6 μB marks Eu as trivalent, or nearly so. The real trivalent ion has no moment in its ground state, since its orbital moment, which is left out here, cancels its spin. Functionals also tend to put its one empty majority-spin 4f level too low, which can make a gap far too narrow.", "The density of states at the Fermi level, averaged over about 0.1 eV, is 1.01 per eV per atom. Its spin polarisation is 100%, in favour of the majority spin. It is a half-metal: the minority spin has a gap of 5.10 eV, with the Fermi level 1.17 eV above the gap's lower edge. But vdW-DF-cx puts europium's filled 4f states too high, which often closes a gap, and makes what is said of the two spins unreliable."]}}, "run_times": {"this_calculation": ["VASP, vdW-DF-cx single point, 17 runs (spin-polarised): from 2.3 min (18 atoms, 72 k-points, light settings) to 58 min (36 atoms, 36 k-points, light settings) on 32 vCPUs, summing to 4.2 h.", "The learned potential PET-OMat, finite-difference Hessian to precondition DFT's relaxation (18 atoms): 11 s on 4 vCPUs (AMD EPYC).", "VASP, vdW-DF-cx relaxation (18 atoms, 108 k-points, spin-polarised, 4 steps): 14 min on 32 vCPUs (Intel Xeon).", "VASP, vdW-DF-cx single point with band energies (18 atoms, 240 k-points, bands at 206 k-points, spin-polarised): 15 min on 32 vCPUs (AMD EPYC).", "Together these used 149 vCPU-hours."]}}